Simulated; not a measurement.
{"material": "amorphous SiO₂/largely crystalline HfO₂ with an oxide layer of 50% Tc and 50% Yb", "family": "dipole layers between amorphous silica and largely crystalline hafnia", "design": {"dopant": "Tc", "codopant": "Yb", "share": 50}, "added_cations_1e14_per_cm2": {"Tc": 3.63, "Yb": 3.63}, "method": "Learned potentials made this structure. NEP89 quenched the two films, and PET-MAD relaxed them, and then, with every mass set to 25 u, melted the middle of the stack at 5000 K, held it at 3200 K for 4.5 ps, cooled it to 1400 K in 9 ps and then to 100 K, and relaxed it. r²SCAN in VASP at 420 eV (PAW, Γ point, dipole correction) then relaxed it for up to 12 steps, towards 0.12 eV/Å. Atoms tagged 0 stayed where the potentials put them, and those tagged 2 moved as one body. A threshold shift is the vacuum step of a blank, which is the same stack with a layer of HfO₂, less this stack's. The learned potential is poor for open 4f shells, so it melted Lu in place of Yb, and only the DFT relaxation tells the two apart. There Yb is trivalent, with its 4f electrons held in the core, so their levels are left out of the gap. In trials with Tc alone, no chain of bonds joined the silica to the hafnia in 8 of 11 cells. The shift of such a cell is that of two separate faces with the oxide between them, and not of a bonded gate stack. Our DFT code has no PAW file of Eu, Gd or Yb with 4f in the core, so VASP calculated these cells. The undoped ones are our DFT code's.", "check_against_measurements": "This method missed its check: for six elements, differences between mean shifts were 0.32 V off, where 0.25 was allowed and predicting no change gives 0.44. That supports a large change's direction, and not its size. The other quantities are unchecked. No measured shift was compared for Tc. No measured shift was compared for Yb.", "limits": "There is no silicon channel, gate metal or fixed charge, and the layer was put at the interface by hand. The potentials have no explicit long-range electrostatics. PET-MAD's energies favour large dipoles more than r²SCAN's do, so it probably exaggerates differences between layers. The slab's free faces can set its gap. The melt's height is fixed by an assumed volume for each oxide, which the added thickness mostly repeats.", "note": "This is one small glass. Its step scatters from glass to glass by 0.6 to 1.2 V, depending on the layer, so only the mean of many is a prediction. A state's shares are of its weight inside VASP's PAW spheres, and another division would give other shares.", "zero_of_the_shifts": "The blank only adds HfO₂ to HfO₂, which should shift nothing, yet its vacuum step lies 0.26 ± 0.05 V from that of the stack with no layer, for an unknown cause. So the zero of these shifts is unsure by about that much, and those from the blank were mostly more negative than the measured ones.", "r2SCAN": {"vacuum_step_hafnia_less_silica_eV": -1.327, "slab_gap_eV": 0.979, "highest_filled_state_shares": {"Si": 0.0, "O": 0.93, "Hf": 0.04, "Tc": 0.0, "Yb": 0.03}, "lowest_empty_state_shares": {"Si": 0.01, "O": 0.35, "Hf": 0.01, "Tc": 0.62, "Yb": 0.01}, "threshold_shift_V": -0.066, "largest_force_left_eV_per_angstrom": 1.753, "dopants": {"Tc": {"effective_coordination_number": 4.06, "oxygen_bond_angstrom": 1.726, "share_of_its_oxygens_on_Si": 0.24, "share_of_its_oxygens_on_Hf": 0.12}, "Yb": {"effective_coordination_number": 4.43, "oxygen_bond_angstrom": 2.128, "share_of_its_oxygens_on_Si": 0.45, "share_of_its_oxygens_on_Hf": 0.35}}, "Si_O_Si_bridges": 41, "oxygens_on_one_Si": 14, "O_O_bonds": 0}, "structure_from_the_learned_potentials": {"cell_angstrom": [10.5, 10.5, 31.0], "elements": "Si O O O O O O O O O Si Si O Si O O O O O Si O O Si Si Si O O Si O O O O O Si Si Si Si O O O Si O Si O O Si O Si O O O O O O O Si Si O O Si O Si Si O O Si O O O O O Si Hf Hf O Hf Hf O O O Hf O Hf O O O O O O O O O O O Hf Hf O O O O O O O O O O O Hf O O O Hf O Hf Hf O Hf O O Hf O Hf Hf O O Hf O O Hf O O Hf Hf O Hf O O O Hf O Hf O O Hf O Tc Yb O O O O O O O O Yb Tc O Tc O Yb O O O O O O O O Yb Tc O", "tags": "0100100000001111101000011001101000111101010101101010101100100110000111101112121222122222222111221122211212211212121112121222111221112121111212211111111111111111111111111111", "positions_angstrom": [[1.001, 0.464, 6.369], [0.358, 8.85, 10.158], [0.733, 9.462, 5.743], [10.414, 1.648, 6.028], [4.833, 7.134, 15.423], [9.079, 9.995, 8.707], [3.467, 5.588, 7.582], [7.79, 6.24, 5.381], [2.524, 7.428, 5.756], [0.857, 7.606, 7.694], [3.625, 1.691, 6.833], [9.263, 5.832, 5.964], [1.683, 1.92, 12.34], [4.437, 8.208, 10.745], [3.244, 5.61, 17.087], [6.782, 6.469, 11.661], [7.609, 8.403, 13.317], [1.061, 4.887, 7.931], [0.273, 0.027, 13.15], [0.24, 6.236, 8.324], [2.949, 3.075, 7.32], [9.174, 3.035, 8.061], [0.988, 7.881, 6.092], [8.081, 5.633, 11.17], [5.246, 2.221, 12.0], [4.939, 6.402, 5.433], [7.831, 2.153, 6.003], [0.278, 1.3, 12.008], [0.539, 6.272, 9.888], [4.55, 7.909, 7.514], [7.783, 6.241, 15.556], [6.599, 3.22, 8.061], [0.977, 0.293, 7.975], [2.572, 4.368, 8.194], [8.135, 2.779, 11.885], [0.08, 10.23, 9.282], [0.127, 7.43, 10.921], [7.484, 8.989, 10.578], [10.41, 6.859, 5.372], [5.364, 8.566, 12.02], [3.802, 6.824, 6.548], [8.02, 2.42, 10.3], [9.294, 2.764, 6.437], [7.891, 4.913, 9.697], [5.089, 1.95, 6.165], [6.94, 8.145, 11.914], [2.96, 4.206, 9.712], [7.906, 3.385, 9.038], [8.366, 4.375, 12.145], [3.947, 0.714, 8.066], [5.012, 1.606, 10.467], [9.305, 6.053, 7.588], [0.15, 0.839, 10.459], [6.349, 5.993, 7.543], [6.82, 2.149, 12.514], [8.449, 5.658, 16.872], [7.565, 9.588, 9.037], [6.233, 4.165, 5.606], [0.915, 7.316, 12.305], [6.339, 5.727, 5.937], [6.504, 0.295, 8.811], [4.933, 0.463, 9.339], [1.389, 7.88, 13.719], [2.498, 0.951, 5.922], [7.126, 8.416, 8.018], [6.422, 2.822, 6.474], [9.533, 4.225, 5.712], [8.887, 4.234, 20.033], [5.371, 7.144, 9.754], [8.102, 1.495, 17.121], [4.259, 9.586, 9.93], [5.906, 7.376, 8.248], [1.837, 2.722, 21.481], [8.812, 2.83, 21.491], [1.857, 1.043, 20.059], [8.82, 7.031, 25.2], [5.333, 7.925, 21.423], [1.816, 8.286, 23.615], [5.392, 9.436, 20.105], [1.82, 0.311, 23.81], [3.569, 9.698, 24.099], [5.319, 8.286, 23.617], [9.495, 8.164, 18.297], [0.072, 5.882, 25.623], [3.569, 3.075, 25.57], [8.819, 5.559, 23.814], [0.069, 8.321, 25.572], [5.318, 3.035, 23.614], [7.065, 3.074, 25.57], [7.069, 8.324, 25.575], [3.57, 0.634, 25.624], [3.327, 9.428, 21.746], [3.582, 4.157, 21.942], [1.691, 4.061, 19.987], [3.57, 4.446, 24.099], [0.069, 9.696, 24.102], [0.047, 6.842, 21.887], [7.132, 6.879, 21.574], [0.07, 3.073, 25.568], [7.068, 0.634, 25.628], [1.82, 3.036, 23.614], [3.062, 1.073, 15.645], [9.826, 6.395, 17.356], [3.57, 5.884, 25.626], [0.525, 9.29, 18.92], [8.818, 8.286, 23.617], [5.321, 0.31, 23.81], [7.055, 0.228, 20.442], [0.078, 4.189, 22.009], [5.318, 5.56, 23.81], [3.554, 6.908, 21.754], [7.069, 9.696, 24.104], [0.123, 9.432, 21.806], [1.821, 7.031, 25.197], [8.809, 8.015, 21.524], [5.438, 1.428, 19.945], [5.37, 2.884, 21.484], [8.818, 0.31, 23.814], [2.776, 8.255, 16.86], [5.32, 1.781, 25.197], [9.078, 6.827, 19.835], [8.819, 1.782, 25.199], [5.319, 7.031, 25.2], [7.068, 5.885, 25.624], [0.056, 1.713, 21.715], [1.801, 7.903, 21.533], [9.021, 4.094, 16.491], [0.07, 0.634, 25.624], [1.82, 1.783, 25.197], [0.125, 2.151, 17.876], [7.13, 9.42, 22.015], [0.103, 5.396, 20.377], [7.068, 4.447, 24.099], [5.395, 4.135, 19.923], [0.07, 4.447, 24.098], [8.753, 1.352, 19.964], [7.071, 4.195, 21.92], [9.458, 2.088, 12.45], [10.47, 0.227, 20.205], [1.822, 5.561, 23.807], [6.992, 5.405, 20.022], [3.565, 8.325, 25.569], [8.818, 3.035, 23.615], [3.762, 0.292, 20.289], [8.359, 10.262, 14.88], [3.235, 6.899, 15.999], [3.542, 5.411, 20.16], [5.321, 6.666, 19.853], [7.38, 5.483, 18.063], [2.009, 6.623, 14.66], [2.48, 9.019, 13.759], [10.45, 8.306, 14.458], [1.695, 6.7, 19.914], [3.717, 0.055, 18.148], [8.161, 8.704, 17.024], [7.038, 8.135, 15.321], [4.391, 0.556, 16.638], [8.608, 9.332, 19.924], [10.02, 10.078, 14.811], [4.866, 3.776, 11.972], [2.735, 0.597, 13.554], [7.084, 1.659, 21.855], [10.033, 1.787, 15.159], [9.118, 6.894, 11.224], [4.527, 1.227, 13.015], [5.315, 9.803, 15.907], [0.37, 10.178, 16.259], [3.315, 7.164, 11.135], [5.391, 1.86, 16.918], [4.275, 5.301, 10.77], [9.45, 2.385, 16.688], [3.652, 1.683, 21.732]]}, "structure_after_r2SCAN": {"cell_angstrom": [10.5, 10.5, 31.0], "elements": "Si O O O O O O O O O Si Si O Si O O O O O Si O O Si Si Si O O Si O O O O O Si Si Si Si O O O Si O Si O O Si O Si O O O O O O O Si Si O O Si O Si Si O O Si O O O O O Si Hf Hf O Hf Hf O O O Hf O Hf O O O O O O O O O O O Hf Hf O O O O O O O O O O O Hf O O O Hf O Hf Hf O Hf O O Hf O Hf Hf O O Hf O O Hf O O Hf Hf O Hf O O O Hf O Hf O O Hf O Tc Yb O O O O O O O O Yb Tc O Tc O Yb O O O O O O O O Yb Tc O", "tags": "0100100000001111101000011001101000111101010101101010101100100110000111101112121222122222222111221122211212211212121112121222111221112121111212211111111111111111111111111111", "positions_angstrom": [[1.001, 0.464, 6.369], [0.349, 8.843, 10.154], [0.733, 9.462, 5.743], [10.414, 1.648, 6.028], [5.002, 7.46, 15.271], [9.079, 9.995, 8.707], [3.467, 5.588, 7.582], [7.79, 6.24, 5.381], [2.524, 7.428, 5.756], [0.857, 7.606, 7.694], [3.625, 1.691, 6.833], [9.263, 5.832, 5.964], [1.567, 1.91, 12.437], [4.471, 8.234, 10.786], [3.555, 5.866, 16.992], [6.81, 6.488, 11.693], [7.77, 8.543, 13.22], [1.061, 4.887, 7.931], [0.175, -0.024, 13.226], [0.24, 6.236, 8.324], [2.949, 3.075, 7.32], [9.174, 3.035, 8.061], [0.988, 7.881, 6.092], [8.084, 5.612, 11.187], [5.189, 2.219, 11.992], [4.939, 6.402, 5.433], [7.831, 2.153, 6.003], [0.193, 1.246, 12.04], [0.545, 6.282, 9.891], [4.55, 7.909, 7.514], [7.773, 6.632, 15.591], [6.599, 3.22, 8.061], [0.977, 0.293, 7.975], [2.572, 4.368, 8.194], [8.077, 2.747, 11.896], [0.081, 10.224, 9.274], [0.131, 7.434, 10.931], [7.521, 8.985, 10.557], [10.41, 6.859, 5.372], [5.436, 8.579, 12.047], [3.802, 6.824, 6.548], [7.985, 2.416, 10.301], [9.294, 2.764, 6.437], [7.878, 4.91, 9.711], [5.089, 1.95, 6.165], [7.007, 8.159, 11.879], [2.965, 4.224, 9.719], [7.906, 3.385, 9.038], [8.311, 4.343, 12.162], [3.947, 0.714, 8.066], [4.989, 1.622, 10.458], [9.305, 6.053, 7.588], [0.148, 0.805, 10.482], [6.349, 5.993, 7.543], [6.752, 2.123, 12.514], [8.539, 5.986, 16.832], [7.565, 9.588, 9.037], [6.233, 4.165, 5.606], [0.888, 7.376, 12.34], [6.339, 5.727, 5.937], [6.504, 0.295, 8.811], [4.934, 0.473, 9.335], [1.462, 7.925, 13.724], [2.498, 0.951, 5.922], [7.126, 8.416, 8.018], [6.422, 2.822, 6.474], [9.533, 4.225, 5.712], [9.051, 4.541, 19.989], [5.394, 7.183, 9.772], [8.233, 1.692, 17.06], [4.288, 9.603, 9.967], [5.906, 7.376, 8.248], [2.022, 2.964, 21.414], [8.996, 3.086, 21.416], [2.052, 1.27, 19.991], [9.008, 7.254, 25.106], [5.515, 8.16, 21.358], [2.004, 8.509, 23.522], [5.574, 9.684, 20.072], [2.008, 0.534, 23.717], [3.757, 9.921, 24.006], [5.507, 8.509, 23.524], [9.749, 8.477, 18.18], [0.26, 6.105, 25.53], [3.757, 3.298, 25.477], [9.007, 5.782, 23.72], [0.257, 8.544, 25.479], [5.506, 3.258, 23.521], [7.253, 3.297, 25.476], [7.256, 8.547, 25.482], [3.758, 0.858, 25.53], [3.51, 9.65, 21.682], [3.768, 4.377, 21.86], [1.873, 4.302, 19.936], [3.757, 4.669, 24.006], [0.257, 9.919, 24.008], [0.249, 7.066, 21.856], [7.36, 7.139, 21.434], [0.258, 3.296, 25.475], [7.256, 0.857, 25.535], [2.008, 3.259, 23.521], [3.258, 1.252, 15.661], [9.964, 6.683, 17.219], [3.758, 6.107, 25.533], [0.711, 9.584, 18.728], [9.006, 8.509, 23.524], [5.509, 0.533, 23.716], [7.235, 0.488, 20.383], [0.263, 4.404, 21.925], [5.506, 5.783, 23.717], [3.743, 7.136, 21.691], [7.257, 9.92, 24.01], [0.282, 9.656, 21.622], [2.009, 7.254, 25.104], [9.028, 8.276, 21.406], [5.614, 1.662, 19.9], [5.547, 3.115, 21.423], [9.006, 0.533, 23.721], [2.945, 8.494, 16.748], [5.508, 2.004, 25.104], [9.472, 7.176, 19.733], [9.007, 2.005, 25.106], [5.507, 7.254, 25.106], [7.256, 6.108, 25.53], [0.24, 1.945, 21.608], [2.001, 8.107, 21.501], [8.927, 4.405, 16.459], [0.258, 0.857, 25.531], [2.008, 2.006, 25.104], [0.202, 2.596, 17.853], [7.382, 9.664, 21.908], [0.302, 5.65, 20.332], [7.256, 4.67, 24.006], [5.579, 4.363, 19.854], [0.258, 4.67, 24.005], [8.938, 1.597, 19.907], [7.241, 4.428, 21.848], [9.371, 2.014, 12.467], [10.666, 0.524, 20.112], [2.01, 5.784, 23.714], [7.125, 5.637, 20.003], [3.753, 8.548, 25.476], [9.006, 3.258, 23.522], [3.947, 0.536, 20.276], [8.408, 10.713, 14.743], [3.446, 7.147, 15.906], [3.714, 5.645, 20.096], [5.477, 6.91, 19.811], [7.537, 5.97, 18.097], [2.2, 6.698, 14.627], [2.563, 9.062, 13.716], [10.584, 8.306, 14.612], [1.885, 6.946, 19.85], [3.945, 0.301, 18.133], [8.996, 9.094, 16.316], [7.189, 8.523, 15.159], [4.612, 0.847, 16.651], [8.703, 9.564, 19.658], [9.953, 10.012, 14.923], [4.856, 3.788, 11.952], [2.658, 0.644, 13.657], [7.275, 1.91, 21.776], [10.114, 2.23, 15.173], [9.131, 6.864, 11.241], [4.428, 1.258, 13.013], [5.616, 10.093, 16.001], [0.541, 10.637, 16.084], [3.345, 7.196, 11.18], [5.502, 2.217, 16.91], [4.28, 5.324, 10.761], [9.504, 2.732, 16.671], [3.832, 1.915, 21.68]]}, "run_times": ["melt and quench of 2 cells with the learned potential PET-MAD, 64 runs (172 atoms): 3,918 to 6,129 s each on 4 vCPUs (AMD EPYC).", "r²SCAN relaxation in VASP, 125 runs (172 atoms): 1,512 to 23,569 s each on 16 vCPUs (AMD EPYC, Intel Xeon).", "HSE06 single point in VASP, 4 runs (172 atoms): 1,584 to 2,868 s each on 16 vCPUs (AMD EPYC).", "r²SCAN relaxation in VASP, with no result as it passed its time limit, 2 runs: 24,004 s each on 16 vCPUs (AMD EPYC)."]}